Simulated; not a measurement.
{"material": "amorphous Si₅₀Al₃₈B₁₂ oxynitride with 32% N", "family": "silicate glasses and oxynitrides", "design": {"base": "Si", "second": "B", "second_percent": 12, "third": "Al", "third_percent": 38, "fourth": null, "fourth_percent": 0, "nitrogen": 32}, "nominal_atomic_percent": {"Al": 15.15, "B": 4.78, "N": 19.24, "O": 40.89, "Si": 19.93}, "method": "One cell of this glass, which learned potentials quenched from the melt and DFT then relaxed. One cell's values scatter about the glass's. Springs kept the hot anions from pairing. So fast a quench leaves more disorder than a real glass has, and the composition may really crystallise or unmix. VASP then calculated the cells in r²SCAN+rVV10 at one k-point, without spin. A cell counts as relaxed if no force is over 0.15 eV/Å. A learned potential proposes how the ions follow a strain or a field, and directions in which it slides are pinned. That can leave one cell's modulus a fifth too high. The moduli are Voigt's averages, an upper bound. Neighbours are counted within 1.32 times the cation's usual distance to its three nearest anions, and their means are over the cations. The mean bond length averages each kind of bond's median. The formation energy is from the elements' crystals and molecules, whose runs had their own cutoff and k-meshes, with no correction. The electrons' responses are plain r²SCAN's. The spectrum is of independent electrons on a finer mesh, with the empty bands raised by HSE06's shift. Tauc's line is fitted where α is 30,000 to 200,000 per cm, and no gap is given where it ends well below the cells' lowest transitions. The index is at 633 nm, from ε∞ in a finite field, with that spectrum's dispersion.", "check_against_measurements": {"summary": "Against measurements on dense films and bulk glasses of oxides and oxynitrides, this method's mean error, and its root-mean-square error in a change, were: density 1% low and 5% (45 cases); Young's modulus 18% low and 21% (29 cases); index 1% high and 3% (34 cases); dielectric constant κ 3% low and 37% (76 cases); Tauc gap 13% low and 23% (31 cases, and 1 with no value). Over amorphous materials of all sorts, they were 1% high and 2% for 50 bond lengths, and 1% high and 13% for 53 coordination numbers. No formation energy or thermal conductivity was compared.", "properties": {"density": {"bar": "met", "least_change_taken_as_resolved": "12%"}, "Young's modulus": {"bar": "missed, with an error in a change of 21% (23% among films), against a bar of 11% and 64% for predicting no change", "least_change_taken_as_resolved": "26%"}, "refractive index": {"bar": "missed, with an error in a change of 4.1% among films, against a bar of 3.5% and 19% for predicting no change", "least_change_taken_as_resolved": "7%"}, "dielectric constant κ": {"bar": "missed, with an error in a change of 37% (45% among films), against a bar of 15% and 90% for predicting no change", "least_change_taken_as_resolved": "57%"}, "Tauc gap": {"bar": "missed, with an error in a change of 23%, against a bar of 9% and 39% for predicting no change", "least_change_taken_as_resolved": "26%"}, "mean bond length": {"bar": "missed, with an error in a change of 2.7% among films, against a bar of 2% and 22% for predicting no change", "least_change_taken_as_resolved": "4%"}, "mean coordination number": {"bar": "missed, with an error in a change of 13% (15% among films), against a bar of 10% and 69% for predicting no change", "least_change_taken_as_resolved": "17%"}}}, "caution": "Some of these results are doubtful; see the notes after them.", "atoms_in_the_cell": {"Al": 15, "B": 6, "N": 19, "O": 41, "Si": 19}, "density_g_per_cm3": 2.734, "youngs_modulus_gpa": 126.178, "mean_coordination": 3.9, "mean_bond_length_angstrom": 1.701, "formation_energy_ev_per_atom": -2.301, "static_dielectric_constant": 6.664, "refractive_index": 1.719, "tauc_gap_ev": 5.422, "bulk_modulus_gpa": 75.759, "shear_modulus_gpa": 51.61, "electronic_dielectric_constant": 2.898, "hse06_gap_between_levels_at_gamma_ev": 4.0, "failures": [], "structure_from_the_learned_potential": {"cubic_cell_side_angstrom": 10.557, "positions_angstrom": {"Al": [[3.083, 3.754, 10.337], [6.477, 2.613, 5.498], [1.878, 2.225, 6.16], [6.992, 1.559, 8.122], [5.907, 9.424, 9.361], [0.792, 5.226, 5.778], [8.471, 6.592, 3.009], [2.724, 9.582, 5.392], [5.537, 4.371, 9.148], [2.573, 9.44, 8.902], [9.474, 3.12, 6.669], [2.316, 5.296, 2.782], [4.162, 10.506, 2.895], [9.197, 0.918, 2.728], [8.153, 3.638, 1.664]], "B": [[7.286, 6.739, 9.221], [3.04, 7.722, 6.714], [5.355, 8.514, 1.253], [1.701, 1.53, 9.455], [8.637, 4.392, 4.696], [6.449, 8.685, 3.441]], "N": [[2.106, 4.676, 9.072], [6.363, 1.038, 6.523], [1.49, 8.85, 4.064], [9.871, 4.365, 10.017], [2.13, 4.059, 6.309], [7.419, 0.885, 1.792], [9.425, 2.698, 2.522], [2.106, 8.853, 7.17], [0.055, 1.84, 6.434], [4.514, 1.637, 2.331], [10.099, 4.304, 4.68], [2.966, 6.293, 1.451], [4.684, 4.571, 0.161], [7.733, 5.268, 4.047], [7.562, 2.961, 0.027], [0.246, 7.033, 5.894], [7.155, 5.267, 9.025], [1.443, 0.155, 9.781], [0.424, 6.714, 0.279]], "O": [[5.227, 8.969, 2.667], [2.297, 2.834, 1.034], [8.755, 5.389, 1.584], [5.483, 2.326, 8.704], [4.499, 4.504, 7.794], [8.437, 7.06, 9.916], [10.309, 4.467, 7.482], [6.455, 1.39, 4.135], [5.366, 5.71, 2.743], [8.077, 3.376, 5.553], [7.14, 0.353, 9.444], [3.823, 8.165, 5.717], [1.519, 2.584, 3.495], [6.639, 9.354, 4.621], [5.387, 7.248, 0.833], [5.39, 9.562, 0.449], [3.38, 1.554, 6.935], [9.433, 1.048, 10.504], [2.512, 0.221, 2.563], [9.79, 9.118, 10.471], [1.681, 6.044, 4.189], [7.314, 7.88, 2.867], [3.079, 1.991, 9.429], [10.192, 9.656, 6.503], [10.463, 7.771, 8.385], [2.761, 7.976, 9.801], [0.051, 10.527, 1.884], [8.257, 2.853, 8.105], [1.705, 0.512, 5.314], [0.754, 2.401, 9.068], [0.648, 4.68, 2.106], [6.46, 7.815, 8.879], [4.332, 10.513, 4.703], [5.51, 3.905, 4.916], [3.46, 4.021, 3.009], [4.358, 10.316, 8.663], [10.04, 7.244, 3.209], [2.913, 6.483, 7.205], [1.666, 8.694, 1.373], [6.6, 3.431, 2.577], [9.605, 0.353, 4.301]], "Si": [[4.153, 1.422, 8.301], [7.842, 1.273, 0.181], [6.152, 4.692, 3.683], [8.268, 4.003, 9.415], [6.157, 1.814, 2.527], [2.032, 7.354, 0.535], [0.426, 8.308, 6.962], [0.022, 0.411, 5.597], [0.021, 10.479, 0.147], [0.573, 4.04, 8.863], [5.911, 0.137, 5.171], [4.61, 5.85, 1.257], [2.963, 4.883, 7.531], [0.132, 3.458, 3.279], [0.674, 7.382, 4.293], [10.26, 5.305, 0.84], [1.358, 9.659, 2.606], [2.96, 2.579, 2.478], [9.915, 7.646, 9.862]]}}, "structure_relaxed_by_dft": {"cubic_cell_side_angstrom": 10.536, "positions_angstrom": {"Al": [[3.074, 3.736, 10.319], [6.442, 2.615, 5.508], [1.874, 2.217, 6.131], [6.985, 1.558, 8.116], [5.903, 9.407, 9.328], [0.78, 5.205, 5.785], [8.448, 6.58, 2.992], [2.718, 9.562, 5.378], [5.529, 4.359, 9.12], [2.583, 9.421, 8.879], [9.45, 3.119, 6.657], [2.321, 5.276, 2.785], [4.142, 10.476, 2.884], [9.168, 0.92, 2.729], [8.132, 3.636, 1.668]], "B": [[7.268, 6.724, 9.192], [3.056, 7.7, 6.696], [5.348, 8.486, 1.242], [1.703, 1.533, 9.429], [8.604, 4.389, 4.693], [6.429, 8.658, 3.434]], "N": [[2.11, 4.677, 9.057], [6.345, 1.022, 6.527], [1.497, 8.826, 4.049], [9.858, 4.363, 9.991], [2.129, 4.045, 6.293], [7.409, 0.881, 1.797], [9.404, 2.696, 2.519], [2.113, 8.83, 7.151], [0.053, 1.835, 6.421], [4.507, 1.624, 2.311], [10.062, 4.297, 4.678], [2.961, 6.295, 1.461], [4.676, 4.545, 0.16], [7.704, 5.268, 4.046], [7.55, 2.956, 0.032], [0.248, 7.014, 5.893], [7.144, 5.257, 8.994], [1.448, 0.156, 9.747], [0.421, 6.711, 0.296]], "O": [[5.202, 8.942, 2.655], [2.27, 2.797, 1.02], [8.736, 5.374, 1.58], [5.485, 2.331, 8.695], [4.501, 4.474, 7.759], [8.409, 7.048, 9.911], [10.288, 4.471, 7.453], [6.43, 1.393, 4.135], [5.342, 5.706, 2.739], [8.041, 3.375, 5.566], [7.128, 0.349, 9.431], [3.829, 8.149, 5.691], [1.511, 2.581, 3.511], [6.611, 9.321, 4.622], [5.386, 7.22, 0.815], [5.384, 9.537, 0.437], [3.374, 1.555, 6.913], [9.422, 1.058, 10.466], [2.488, 0.26, 2.568], [9.759, 9.109, 10.462], [1.676, 6.02, 4.187], [7.299, 7.872, 2.843], [3.084, 1.997, 9.404], [10.184, 9.629, 6.495], [10.451, 7.76, 8.387], [2.769, 7.963, 9.781], [0.043, 10.521, 1.877], [8.251, 2.846, 8.093], [1.703, 0.508, 5.301], [0.756, 2.403, 9.038], [0.654, 4.67, 2.109], [6.453, 7.807, 8.833], [4.311, 10.497, 4.693], [5.475, 3.898, 4.914], [3.453, 3.989, 2.978], [4.358, 10.296, 8.635], [10.016, 7.228, 3.205], [2.928, 6.465, 7.189], [1.67, 8.71, 1.359], [6.582, 3.427, 2.579], [9.581, 0.333, 4.29]], "Si": [[4.158, 1.427, 8.278], [7.833, 1.269, 0.187], [6.121, 4.69, 3.687], [8.254, 3.998, 9.398], [6.142, 1.808, 2.521], [2.031, 7.349, 0.54], [0.435, 8.284, 6.961], [0.022, 0.408, 5.588], [0.027, 10.466, 0.139], [0.581, 4.041, 8.836], [5.894, 0.134, 5.17], [4.595, 5.83, 1.243], [2.966, 4.866, 7.511], [0.126, 3.452, 3.284], [0.675, 7.36, 4.288], [10.248, 5.292, 0.84], [1.344, 9.655, 2.603], [2.946, 2.533, 2.466], [9.885, 7.634, 9.858]]}}, "notes_on_the_results": {"known_limit": "Over the 6 cells of amorphous Si₅₀Al₃₈B₁₂ oxynitride with 32% N, 3 of the 29 B atoms have only two neighbours. The learned potential's fast quench often leaves such atoms, so boron's coordination here, and the properties that depend on it, needn't be a real glass's."}, "run_times": ["melt and quench on the learned potential PET-MAD-S 1.6 (with VASP's single points, to correct its pressure), 6 runs (98 to 103 atoms): 5,064 to 6,744 s each on 4 vCPUs (AMD EPYC).", "r²SCAN+rVV10 relaxation in VASP, 6 runs (98 to 103 atoms): 227 to 540 s each on 16 vCPUs (AMD EPYC, Intel Xeon).", "r²SCAN response to a field in VASP, 4 runs (98 to 103 atoms): 809 to 1,735 s each on 16 vCPUs (AMD EPYC).", "r²SCAN+rVV10 force constants in VASP, 4 runs (98 to 103 atoms): 384 to 766 s each on 16 vCPUs (AMD EPYC).", "r²SCAN+rVV10 elastic constants in VASP, 6 runs (98 to 103 atoms): 533 to 1,935 s each on 16 vCPUs (AMD EPYC).", "HSE06 levels in VASP, 4 runs (98 to 103 atoms): 105 to 137 s each on 16 vCPUs (AMD EPYC).", "r²SCAN optical spectrum in VASP, 4 runs (98 to 103 atoms): 380 to 875 s each on 16 vCPUs (AMD EPYC, Intel Xeon)."]}